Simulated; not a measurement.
{"formula": "Sr3EuN2Cl2", "space_group": "Cm", "property": "Bader charges", "method": {"name": "r²SCAN, with Bader's analysis of the density", "program": "our DFT code", "known_error": "In our tests on over 100 crystals, our DFT code's and VASP's mean charges of an element differed by 0.01 e in the median, and by about 0.3 e at most, in perchlorates, where our DFT code's match a calculation with all the electrons."}, "notes": ["A Bader charge is not an oxidation state: in a salt it's usually smaller, and in an alloy it also counts how the atoms share the space.", "Our own script averages the atoms' charges, and gives any maximum of the density on a bond between two like atoms of a non-metal or metalloid to those atoms.", "The remaining notes are on the crystal's structure and ground state.", "r²SCAN can make the volume of a compound of divalent Eu 5% too small.", "r²SCAN puts europium's filled 4f states too high, so the real gap may be much wider than r²SCAN's.", "r²SCAN can choose the wrong magnetic order, or give one to a crystal that really has none."], "caution": "The crystal's structure or ground state is in some doubt; see the notes after the results.", "values": {"mean_charges_e": {"Sr": 1.44, "Eu": 1.39, "N": -1.98, "Cl": -0.87}, "mean_basin_volumes_Å3": {"Sr": 18.7, "Eu": 20.7, "N": 21.3, "Cl": 30.5}}, "structure": {"cell": {"a": 14.213, "b": 3.854, "c": 6.671, "beta": 98.93}, "sites": [["Sr", "2a", 0, 0, 0], ["Sr", "2a", 0.1963, 0, 0.7345], ["Sr", "2a", 0.5031, 0, 0.5024], ["Eu", "2a", 0.6897, 0, 0.2272], ["N", "2a", 0.1004, 0, 0.362], ["N", "2a", 0.5994, 0, 0.8732], ["Cl", "2a", 0.3477, 0, 0.1203], ["Cl", "2a", 0.8494, 0, 0.6143]], "relaxed_in": "r²SCAN", "starting_structure": "a calculated one, made by putting other elements into a structure from the Materials Project or the Crystallography Open Database and relaxing it with the learned potential PET-OMat"}, "ground_state": {"method": "r²SCAN", "program": "our DFT code", "energy_above_hull_meV_per_atom": 9, "magnetic_order": "ferromagnetic", "kind_of_order_is_decided_in_this_method": false}, "notes_on_the_results": {"notes": ["The remaining notes are on the crystal's structure and ground state.", "The magnetic order is undecided, since the lowest states are too close to rank with confidence."]}, "run_times": {"this_property": ["Our DFT code, r²SCAN single point with Bader charges (8 atoms, 540 k-points, spin-polarised): 56 s on 16 vCPUs (Intel Xeon)."]}}